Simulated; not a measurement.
{"formula": "YScO3", "space_group": "Imma", "property": "relaxed structure and formation energy", "method": {"name": "r²SCAN", "program": "dft", "known_error": "On oxides and halides in our tests, it missed measured formation enthalpies by 0.07 eV per atom and volumes by 1% on average. Its competing phases and elements may have used one too. Put on one zero, their energies agreed within 0.13 meV per atom in nine of ten, but about one magnetic run in fifty ended in another state."}, "notes": ["The hull is built from a list of measured and predicted phases of these elements, in the same method. Most of those were relaxed by a learned potential and then loosely by DFT, which in a few left the potential's cell as it was.", "In our tests the cohesive energies of 22 transition metals missed by 0.4 eV per atom on average, and a compound carries its elements' errors in proportion.", "A label such as O1 counts that element's sites, in the structure's order.", "The formation energy is relative to hcp Y (ferromagnetic in r²SCAN, unlike the real metal; the moments lower that metal by about 40 meV per Y atom), hcp Sc (ferromagnetic in r²SCAN, unlike the real metal; the moments lower that metal by about 40 meV per Sc atom) and O₂ molecules.", "The gap in r²SCAN is typically 20 to 30% too narrow, by our tests."], "caution": "Some of these results are doubtful; see the notes after them.", "structure": {"cell": {"a": 5.605, "b": 8.101, "c": 5.509}, "sites": [["Y", "4e", 0, 0.25, 0.4657], ["Sc", "4a", 0, 0, 0], ["O", "4e", 0, 0.25, 0.8648], ["O", "8g", 0.25, 0.0775, 0.25]], "relaxed_in": "r²SCAN", "before_relaxation": {"source": "a calculated one from the Alexandria database", "space_group": "Imma", "cell": {"a": 5.662, "b": 8.187, "c": 5.547}, "sites": [["Y", "4e", 0, 0.25, 0.4642], ["Sc", "4a", 0, 0, 0], ["O", "4e", 0, 0.25, 0.8638], ["O", "8g", 0.25, 0.0778, 0.25]]}}, "values": {"formation_energy_eV_per_atom": -3.785, "energy_above_hull_meV_per_atom": 83, "cohesive_energy_eV_per_atom": 7.12, "band_gap_eV": 4.2, "gap_is_direct": true, "least_direct_gap_eV": 4.2, "density_g_per_cm3": 4.83, "volume_Å3_per_atom": 12.51, "magnetic_order": "none", "dimensions_of_bonding": 3, "is_polar": false, "nearest_neighbours_Å": {"Sc–O": 2.06, "Y–O": 2.2}, "neighbours": {"Y": "7 O (1 at 2.20, 4 at 2.31 and 2 at 2.95 Å) [5 more O at 3.31 to 3.38 Å]", "Sc": "6 O (4 at 2.06 and 2 at 2.16 Å) [ScO₆ octahedron, angles 86 to 94°]", "O1": "2 Sc at 2.16 Å and 3 Y (1 at 2.20 and 2 at 2.95 Å)", "O2": "2 Sc at 2.06 Å (145° apart) and 2 Y at 2.31 Å"}, "shortest_distances_of_other_pairs_Å": {"Y–Sc": 3.27, "Y–Y": 3.67, "Sc–Sc": 3.93}, "lowest_mixture_of_other_formulas": [{"formula": "Y3ScO6", "space_group": "R-3", "share_of_atoms": 0.667, "formation_energy_eV_per_atom": -3.873, "structure_is_by_analogy": true}, {"formula": "Sc2O3", "space_group": "Ia-3", "share_of_atoms": 0.333, "formation_energy_eV_per_atom": -3.857, "structure_is_from": "the Materials Project"}], "energy_above_that_mixture_meV_per_atom": 83}, "measured": ["Measured on YScO3 (amorphous): band gap 6.0 eV (film).", "Measured on YScO3 (perovskite, Pnma): density 4.931 g/cm³ (from unit-cell volume)."], "notes_on_the_results": {"notes": ["A learned potential took the relaxation's first steps, and DFT finished it. Its relaxation looked for no distortion of lower symmetry, except any that an order of spins or orbitals brings. A separate calculation of its harmonic phonons, in the same method, gave an imaginary mode. That may mean that the crystal would distort at 0 K. These values are for the structure as given.", "Through its 7 O, Y shares edges with 4 Y and 6 Sc, and corners with 2 Y and 2 Sc. Through its 6 O, Sc shares edges with 6 Y, and corners with 2 Y and 6 Sc (Sc–O–Sc 140 to 145°).", "Another structure of this formula, one from the Materials Project in space group Pnma, lies 67 meV per atom below the crystal. That structure has a formation energy of −3.852 eV per atom and 12.3 Å³ per atom, and is listed with 20 atoms in its primitive cell. On its own mesh of k-points, that structure's gap is 5.1 eV in r²SCAN. The Materials Project or the COD lists a sample in that space group.", "No moments survive from a start with parallel spins.", "The band gap is direct, at Γ."]}, "run_times": {"relaxation_and_ground_state": ["The learned potential PET-MAD, first guess at the structure, which DFT may not use (10 atoms): 11 s on 4 vCPUs (AMD EPYC).", "r²SCAN single point, 2 runs (10 atoms): 8 s (72 k-points, spin-polarised) and 9 s (300 k-points) on 4 vCPUs (AMD EPYC).", "r²SCAN relaxation (10 atoms, 72 k-points, 5 steps): 7 s on 4 vCPUs (AMD EPYC).", "r²SCAN single point with band energies, 2 runs (10 atoms, 72 k-points): 5 s (bands at 4 k-points) and 9 s (bands at 95 k-points) on 4 vCPUs (AMD EPYC).", "Together these used 3.3 vCPU-minutes."]}}